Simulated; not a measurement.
{"formula": "Rh2MnGe", "space_group": "Fm-3m", "property": "shifts of the vibrations at Γ with pressure", "method": {"name": "harmonic modes at Γ, from force constants by displacements in r²SCAN, in cells with 2% less and more volume, with the shape and atoms relaxed, in the same magnetic order", "program": "The DFT code, with our own scripts for the modes and their slopes", "known_error": "In our only test on a metal, Sb, the slope was nearly twice the measured one, while in 14 insulators without moments, half of 62 measured slopes, all under 10 cm⁻¹ per GPa, were met within 0.4."}, "notes": ["A Grüneisen parameter is −d ln ν/d ln V, and a slope is that times the frequency over the bulk modulus, both at zero pressure and 0 K.", "In our tests on 20 non-magnetic metals in r²SCAN, 1.5 times the k-points along each axis changed the highest line's Grüneisen parameter by 3% or less in 18, and by 10 and 14% in the other two.", "In our tests, two codes' Grüneisen parameters differed by up to 0.15 for lines above 170 cm⁻¹, and mostly by up to 0.4 for those from 90 to 150, and none under 90 was compared.", "The k-points can move a metal's low modes far: in our tests a denser mesh raised one by half in one metal, and made a large imaginary one real in another.", "The remaining notes are on the crystal's structure and ground state.", "r²SCAN can give a metal moments that are too large, or that the real one lacks, and can choose the wrong order."], "caution": "Some of these results are doubtful; see the notes after them.", "structure": {"cell": {"a": 6.036}, "sites": [["Rh", "8c", 0.25, 0.25, 0.25], ["Mn", "4a", 0, 0, 0], ["Ge", "4b", 0.5, 0.5, 0.5]], "relaxed_in": "r²SCAN", "starting_structure": "a calculated one from the Materials Project"}, "values": {"highest_mode_slope_cm-1_per_GPa": 2.4, "highest_mode_gruneisen_parameter": 1.97, "least_gruneisen_parameter_of_modes_from_50_cm-1": 1.97, "modes": [{"frequency_cm-1": 181, "symmetry": "T1u", "allowed_in": "infrared", "gruneisen_parameter": 2.71, "slope_cm-1_per_GPa": 2.4, "kinetic_energy_and_motion": "Ge 78%, Rh 19%; stretches Rh–Ge"}, {"frequency_cm-1": 185, "symmetry": "T2g", "allowed_in": "Raman", "gruneisen_parameter": 2.47, "slope_cm-1_per_GPa": 2.2, "kinetic_energy_and_motion": "Rh 100%"}, {"frequency_cm-1": 248, "symmetry": "T1u", "allowed_in": "infrared", "gruneisen_parameter": 1.97, "slope_cm-1_per_GPa": 2.4, "kinetic_energy_and_motion": "Mn 81%, Rh 19%"}], "bulk_modulus_GPa": 208}, "ground_state": {"method": "r²SCAN", "program": "dft", "energy_above_hull_meV_per_atom": 0, "magnetic_order": "ferromagnetic"}, "notes_on_the_results": {"notes": ["If it's really a metal, free electrons largely hide the infrared lines.", "A separate calculation of its harmonic spectrum, by frozen waves, found no imaginary mode at its own wavevectors."]}, "run_times": {"this_property": ["r²SCAN relaxation in a fixed cell, 3 runs (4 atoms, 16×16×16 k-mesh, spin-polarised, 1 step): 7 to 8 s each on 16 vCPUs (AMD EPYC), summing to 22 s.", "r²SCAN finite-difference Γ-point phonons with their ground state, 3 runs (4 atoms, 15×15×15 k-mesh, spin-polarised): 74 to 82 s each on 16 vCPUs (AMD EPYC), summing to 3.9 min.", "Together these used 68 vCPU-minutes."]}}